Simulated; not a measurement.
{"formula": "Ba2CaSi4B2O14", "space_group": "I-42m", "property": "Pockels effect", "method": {"name": "r²SCAN perturbation theory for χ⁽²⁾, the Raman tensors, the Born charges and the vibrations at Γ, in a clamped cell at 0 K and at low optical frequency", "program": "The DFT code, with our own scripts for combining those by Veithen, Gonze and Ghosez's formula", "known_error": "In our tests on ten bulk crystals with gaps over 1.5 eV in r²SCAN, a main entry was typically 16% from the measured one and 0.6 to 1.3 times it, but three or four times off against films of AlN and GaN, and other entries were rougher."}, "notes": ["r is in Voigt's notation, with x, y and z along a, b and c. Symmetry gives the entries that aren't listed, and all change sign in the inverted crystal.", "Each largest value is over all polarisations of the light and directions of the field. The field's sense, which isn't given, is the one that makes r positive, and its parts' signs follow that.", "A field E changes the refractive index n by −n³rE/2.", "The remaining notes are on the crystal's structure and ground state.", "The gap in r²SCAN is typically 20 to 30% too narrow, by our tests."], "structure": {"cell": {"a": 10.947, "c": 10.296}, "sites": [["Ba", "8i", 0.2048, 0.2048, 0.4991], ["Ca", "4e", 0, 0, 0.2553], ["Si", "16j", 0.0146, 0.2987, 0.7636], ["B", "8f", 0.167, 0, 0], ["O", "8i", 0.0937, 0.0937, 0.0664], ["O", "16j", 0.0029, 0.1969, 0.3455], ["O", "16j", 0.0604, 0.2462, 0.9023], ["O", "16j", 0.1107, 0.3765, 0.2116]], "relaxed_in": "r²SCAN", "starting_structure": "a measured one from the Crystallography Open Database"}, "values": {"largest_r_pm_per_V": 0.71, "largest_n3r_pm_per_V": 3.08, "largest_n3r_over_the_permittivity_along_the_field_pm_per_V": 0.42, "of_the_largest_r": {"light_polarised": "at θ = 48° from z and φ = 45° from x", "field": "at θ = 71° from z and φ = 45° from x", "electrons_part_pm_per_V": 0.42, "ions_part_pm_per_V": 0.29, "clamped_permittivity_along_the_field": 7.3, "vibrations_that_give_most": [{"frequency_cm-1": 120, "part_pm_per_V": 0.33, "kinetic_energy": "42% on O, 37% on Ba and 13% on Si"}, {"frequency_cm-1": 225, "part_pm_per_V": 0.2, "kinetic_energy": "54% on Ca and 35% on O"}]}, "r_pm_per_V": {"r41": 0.67, "r63": 0.41}, "electrons_parts_pm_per_V": {"r41": 0.37, "r63": 0.37}, "ions_parts_pm_per_V": {"r41": 0.3, "r63": 0.04}, "refractive_indices_for_light_polarised": {"across c": 1.637, "along c": 1.63}}, "ground_state": {"method": "r²SCAN", "program": "dft", "energy_above_hull_meV_per_atom": 0, "magnetic_order": "none"}, "notes_on_the_results": {"notes": ["The electrons' response keeps r²SCAN's own gap, which is about 5.5 eV on its k-mesh, though a mesh can miss the band edges. The cell is clamped, as above its acoustic resonances, so the part that a piezoelectric strain adds is left out.", "The product n³r is largest for about the same light and field as r.", "The ratio of n³r to the clamped permittivity along the field is largest for about the same light and field as r."]}, "run_times": {"this_property": ["r²SCAN DFPT Raman tensors and χ⁽²⁾ with their ground state (46 atoms, 2×2×2 k-mesh, further k-points of its own for the field's response): 1.9 min on 16 vCPUs (AMD EPYC).", "r²SCAN DFPT Γ-point phonons, permittivity and Born charges with their ground state (46 atoms, 3×3×3 k-mesh, further k-points of its own for the field's response): 2.9 min on 16 vCPUs (AMD EPYC).", "Together these used 77 vCPU-minutes."]}}